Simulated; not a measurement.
{"formula": "Y2Rh3Ge", "space_group": "R-3m", "property": "orbital make-up of the electronic states", "method": {"name": "r²SCAN, with Löwdin's projections of the states", "program": "our DFT code", "known_error": "In our tests on 61 crystals, our DFT code and VASP agreed within 0.05 eV on a centre and 1 point on a share nine times in ten, but another choice of orbitals often changes a share by 10 to 60% of itself, and typically moves a centre by 0.1 eV, or by 0.3 for an early metal's d and 0.7 for a metal's p."}, "notes": ["Our DFT code projects the states on free atoms' orbitals, made orthogonal by Löwdin's method, and our own script averages over energy, so counts and shares are approximate.", "A shell's centre is the mean energy of the middle 80% of its filled states, over all its element's atoms, and its marks are the means around their 10% and 90% points. Its count includes its share of the bonds, so a formally empty shell has one too.", "Energies are from the Fermi level, and states are counted down to −12 eV, or −17 for Y 4d, Ge 4s and Ge 4p. A shell may have gaps between its marks, so its centre is a mean and needn't be a level. Weight in a distant band can pull a mark far out, and the centre too.", "Densities of states are of both spins, and are converged to about 5%, except beside narrow peaks and in dips. Those at the Fermi level are averaged over about 0.1 eV, so beside a steep edge they take in its tail.", "The rest of the states lies in shells that aren't named, such as most elements' outer s, or in no orbital, as between the atoms. Most metals' empty p shells aren't projected on, so their neighbours' counts and shares take in part of that weight.", "The d shell of Y is wide enough to take in part of the neighbours' states, so its weight in the filled states and at the Fermi level can be too high."], "structure": {"cell": {"a": 5.571, "c": 11.824}, "sites": [["Y", "6c", 0, 0, 0.3705], ["Rh", "9d", 0.5, 0, 0.5], ["Ge", "3a", 0, 0, 0]], "relaxed_in": "r²SCAN", "starting_structure": "a calculated one from the Materials Project"}, "values": {"filled_shells": {"Y 4d": {"electrons_per_atom": 2.0, "centre_eV": -2.63, "lower_mark_eV": -5.2, "upper_mark_eV": -0.5}, "Rh 4d": {"electrons_per_atom": 8.4, "centre_eV": -2.58, "lower_mark_eV": -4.3, "upper_mark_eV": -1.0}, "Ge 4s": {"electrons_per_atom": 1.3, "centre_eV": -9.68, "lower_mark_eV": -10.2, "upper_mark_eV": -6.1}, "Ge 4p": {"electrons_per_atom": 2.9, "centre_eV": -3.81, "lower_mark_eV": -5.4, "upper_mark_eV": -1.0}}, "states_at_the_fermi_level_per_eV_per_atom": 0.53, "mean_states_per_eV_per_atom_in_ranges_from_the_fermi_level": {"−1.5 to 0 eV": 0.84, "−0.3 to 0 eV": 0.56, "0 to 0.3 eV": 0.48, "0 to 1.5 eV": 0.51}, "shares_at_the_fermi_level_percent": {"Rh 4d": 41, "Y 4d": 28, "Ge 4p": 13, "Ge 4s": 1, "the rest": 17}, "states_at_the_fermi_level_per_eV_per_atom_of_its_element": {"Y 4d": 0.45, "Rh 4d": 0.43, "Ge 4s": 0.032, "Ge 4p": 0.42}}, "ground_state": {"method": "r²SCAN", "program": "our DFT code", "energy_above_hull_meV_per_atom": 0, "magnetic_order": "none"}, "notes_on_the_results": {"notes": ["Within 1.5 eV of the Fermi level the density of states, per eV and atom and averaged over about 0.1 eV, is highest (1.53) at −1.30 eV. Within 1.5 eV of the Fermi level it is lowest (0.33) at +0.40 eV."]}, "run_times": {"this_property": ["Our DFT code, r²SCAN single point with density of states (6 atoms, 8×8×8 k-mesh, 15×15×15 k-mesh for the density of states): 9 s on 16 vCPUs (AMD EPYC)."]}}